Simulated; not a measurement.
{"formula": "CdBeO2", "space_group": "Pna2_1", "property": "lattice thermal conductivity", "of": {"temperature_K": 300}, "method": {"name": "the phonons' Boltzmann equation with three-phonon, four-phonon and isotope scattering, and wave-like tunnelling between branches, on forces from r²SCAN", "program": "The DFT code, phono3py 4.13 and FourPhonon 1.3, with our own scripts for the force constants", "known_error": "In our test of r²SCAN near 300 K on 44 crystals that are bonded in three dimensions, it lay typically 13% above single crystals' measured values and 50% above polycrystals', and one in ten was off by a factor of 2."}, "notes": ["The crystal is taken as perfectly ordered, and any mixing of its elements on one kind of site, as in a solid solution, would usually lower the conductivity, and greatly if their masses differ widely.", "The conductivity is a mean over directions, for the perfect lattice as it is at 0 K, whether or not that survives to this temperature.", "The force constants were fitted to the forces in 86 randomly displaced supercells, with Born charges found by perturbation theory with r²SCAN.", "The strongest bonds set the cubic forces' share, which says little of a loosely held atom.", "The carriers' medians are weighted by the heat that each mode carries, and that of the free path needn't be the product of the other two. These medians follow whichever modes still carry the heat, so more scattering can raise them.", "Branches are counted from the lowest at each wavevector.", "The phonons' mesh has 441 wavevectors, and a listed mode's share of the heat is that of all its equivalent wavevectors together. The modes nearest Γ also stand for the longer waves that the mesh misses, so their shares, and those of the lowest frequencies, depend on the mesh.", "Tunnelling between branches is in the conductivity, and is left out of the shares of the heat and of the medians.", "Wavevectors q are in the reciprocal axes of the conventional cell.", "The remaining notes are on the crystal's structure and ground state.", "The gap of an oxide of Zn, Cd, In or tetravalent Sn in r²SCAN is often half the real one."], "values": {"conductivity_W_per_m_K": 7.9, "conductivity_by_axis_W_per_m_K": {"a": 6.3, "b": 8.9, "c": 8.4}, "isotopically_pure_conductivity_W_per_m_K": 8.2, "conductivity_in_100_nm_grains_W_per_m_K": 4.8, "conductivity_by_axis_within_one_100_nm_grain_W_per_m_K": {"a": 4.1, "b": 5.2, "c": 5.0}, "frequency_below_which_heat_is_carried_in_100_nm_grains_cm-1": {"50%": 78, "90%": 392}, "percent_of_heat_by_the_lowest_three_branches_in_100_nm_grains": 49, "lattice_thermal_diffusivity_mm2_per_s": 2.9, "isochoric_heat_capacity_MJ_per_m3_K": 2.76, "heat_carriers": {"median_free_path_nm": 77, "median_speed_km_per_s": 2.5, "median_lifetime_ps": 23, "percent_of_heat_capacity_that_carries_half_the_heat": 0.54}, "frequency_below_which_heat_is_carried_cm-1": {"50%": 57, "90%": 304}, "percent_of_heat_by_frequency_cm-1": {"0 to 50": 42, "50 to 100": 36, "100 to 150": 10, "150 to 200": 0, "200 to 250": 0, "250 to 300": 2, "300 to 350": 3, "350 to 400": 2, "400 to 450": 1, "over 450": 4}, "percent_of_heat_by_branch": {"1": 23, "2": 22, "3": 23, "4": 2, "5": 5, "6": 2, "7 to 48": 22}, "modes_that_carry_the_most_heat": [{"branch": 3, "at": "q = (0, 1/7, 0)", "equivalent_wavevectors": 2, "frequency_cm-1": 45, "speed_km_per_s": 5.7, "lifetime_ps": 63, "percent_of_heat": 5.2}, {"branch": 3, "at": "q = (0, 1/7, 1/9)", "equivalent_wavevectors": 4, "frequency_cm-1": 65, "speed_km_per_s": 5.4, "lifetime_ps": 27, "percent_of_heat": 3.4}, {"branch": 2, "at": "q = (0, 0, 1/9)", "equivalent_wavevectors": 2, "frequency_cm-1": 24, "speed_km_per_s": 3.2, "lifetime_ps": 130, "percent_of_heat": 3.2}, {"branch": 3, "at": "q = (0, 0, 1/9)", "equivalent_wavevectors": 2, "frequency_cm-1": 51, "speed_km_per_s": 6.4, "lifetime_ps": 32, "percent_of_heat": 3.2}, {"branch": 1, "at": "q = (0, 1/7, 0)", "equivalent_wavevectors": 2, "frequency_cm-1": 26, "speed_km_per_s": 3.4, "lifetime_ps": 100, "percent_of_heat": 2.9}, {"branch": 3, "at": "q = (1/7, 1/7, 0)", "equivalent_wavevectors": 4, "frequency_cm-1": 69, "speed_km_per_s": 4.8, "lifetime_ps": 23, "percent_of_heat": 2.6}, {"branch": 1, "at": "q = (0, 0, 1/9)", "equivalent_wavevectors": 2, "frequency_cm-1": 19, "speed_km_per_s": 2.5, "lifetime_ps": 160, "percent_of_heat": 2.6}, {"branch": 1, "at": "q = (1/7, 0, 0)", "equivalent_wavevectors": 2, "frequency_cm-1": 26, "speed_km_per_s": 2.7, "lifetime_ps": 100, "percent_of_heat": 2.5}], "heat_capacity_weighted_anharmonic_linewidth_percent_of_frequency": 1.5, "cubic_forces_at_classical_thermal_displacements_percent_of_harmonic": 16, "four_phonon_percent_of_heat_carrying_phonons_scattering": 7, "tunnelling_percent_of_conductivity": 6}, "structure": {"cell": {"a": 5.225, "b": 6.414, "c": 5.013}, "sites": [["Cd", "4a", 0.0908, 0.1221, 0], ["Be", "4a", 0.0632, 0.6252, 0.0069], ["O", "4a", 0.0272, 0.5759, 0.3282], ["O", "4a", 0.1252, 0.1712, 0.4382]], "relaxed_in": "r²SCAN", "starting_structure": "a calculated one from the Alexandria database"}, "ground_state": {"method": "r²SCAN", "program": "dft", "energy_above_hull_meV_per_atom": 90, "magnetic_order": "none"}, "notes_on_the_results": {"notes": ["The conductivity would be 8% higher without four-phonon scattering, and unchanged in the relaxation-time approximation.", "Our own correction for the longest sound waves, which phono3py's mesh samples poorly, gives 17% of the conductivity.", "The grains' walls are taken to scatter every phonon. The conductivity in grains includes 0.45 W/(m K) of tunnelling, which was calculated again with the walls' scattering added to the modes' widths. The values by axis within one grain include tunnelling.", "Tunnelling isn't calculated again for the mean values without four-phonon scattering and with one isotope of each element, but is held at 0.44 W/(m K).", "By the fitted force constants, the lowest optical mode at Γ is 81 cm⁻¹, moving the atoms mostly along a, with 94% of its kinetic energy on Cd; and the lowest mode of the waves that double the cell, at q = (1/2, 0, 0), is 56 cm⁻¹, with 87% of its kinetic energy on Cd and 12% on O. A mode can be low because its atoms are heavy, so these shares needn't show which atom is held most loosely.", "A separate calculation of its harmonic spectrum, by frozen waves, found no imaginary mode at its own wavevectors."]}, "run_times": {"this_property": ["Drawing of randomly displaced supercells: 2 s on 4 vCPUs (AMD EPYC).", "r²SCAN single point, 90 runs: from 8 s (48 atoms, 12 k-points) to 24 s (80 atoms, 18 k-points) on 16 vCPUs (AMD EPYC), summing to 20 min.", "r²SCAN DFPT permittivity and Born charges with their ground state (16 atoms, 96 k-points, further k-points of its own for the field's response): 36 s on 16 vCPUs (AMD EPYC).", "phono3py and FourPhonon, phonon Boltzmann transport with three-phonon scattering and randomly sampled four-phonon processes, after a fit of force constants to given forces (16 atoms, 441 three-phonon q-points): 3.9 min on 16 vCPUs (AMD EPYC).", "Together these used 6.6 vCPU-hours."]}}